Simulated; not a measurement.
{"formula": "HfTi2NiPd3As4", "space_group": "Pm", "property": "electric field gradients and quadrupole couplings", "method": {"name": "r²SCAN", "program": "our DFT code", "known_error": "In our tests on 74 crystals, 83 quadrupole couplings of various elements lay typically 10% from the measured ones, and within 25% four times in five, though small ones can be far off."}, "notes": ["The gradients are for atoms at rest. Vzz is the tensor's principal value of largest size. A coupling is the size of eQVzz/h, for the isotope's tabulated quadrupole moment Q (Stone, IAEA, INDC(NDS)-0833, 2021). A site's number counts its element's sites in the structure's order.", "Spin–orbit coupling is left out, which can move the gradients at and beside Hf. In our tests it moved some heavy elements' by next to nothing, and Bi's in Bi₂Se₃ by over half.", "The gradient at Ni is less sure than the known error says. In our repeats of gradients over 0.3 × 10²¹ V/m² that passed our other checks, our DFT code's and VASP's sizes differed by over a quarter at 17 of 48 sites of Ni and 12 of 44 of Ir, against 4% of all others."], "caution": "Some of these results are doubtful; see the notes after them.", "values": {"sites": {"Hf": {"Vzz_1e21_V_per_m2": -6.43, "asymmetry": 0.2, "isotope": "177Hf", "quadrupole_coupling_size_MHz": 524, "highest_NQR_line_MHz": 112}, "Ti1": {"Vzz_1e21_V_per_m2": -2.06, "asymmetry": 0.2, "isotope": "49Ti", "quadrupole_coupling_size_MHz": 12.3, "highest_NQR_line_MHz": 2.63}, "Ti2": {"Vzz_1e21_V_per_m2": 2.57, "asymmetry": 0.49, "isotope": "49Ti", "quadrupole_coupling_size_MHz": 15.3, "highest_NQR_line_MHz": 3.2}, "Ni": {"Vzz_1e21_V_per_m2": 3.43, "asymmetry": 0.15, "isotope": "61Ni", "quadrupole_coupling_size_MHz": 13.4, "highest_NQR_line_MHz": 6.73}, "Pd1": {"Vzz_1e21_V_per_m2": null}, "Pd2": {"Vzz_1e21_V_per_m2": null}, "Pd3": {"Vzz_1e21_V_per_m2": null}, "As1": {"Vzz_1e21_V_per_m2": 2.91, "asymmetry": 0.57, "Vzz_axis": "towards a neighbouring Pd", "isotope": "75As", "quadrupole_coupling_size_MHz": 21.9, "highest_NQR_line_MHz": 11.5}, "As2": {"Vzz_1e21_V_per_m2": -11.7, "asymmetry": 0.93, "Vzz_axis": "towards a neighbouring Ti", "isotope": "75As", "quadrupole_coupling_size_MHz": 88.1, "highest_NQR_line_MHz": 50.0}, "As3": {"Vzz_1e21_V_per_m2": 10.0, "asymmetry": 0.17, "Vzz_axis": "towards a neighbouring Pd", "isotope": "75As", "quadrupole_coupling_size_MHz": 75.3, "highest_NQR_line_MHz": 37.8}, "As4": {"Vzz_1e21_V_per_m2": 6.38, "asymmetry": 0.1, "Vzz_axis": "towards a neighbouring Ni", "isotope": "75As", "quadrupole_coupling_size_MHz": 48.0, "highest_NQR_line_MHz": 24.0}}}, "structure": {"cell": {"a": 6.436, "b": 3.782, "c": 7.511, "beta": 90.57}, "sites": [["Hf", "1a", 0, 0, 0], ["Ti", "1a", 0.5009, 0, 0.1273], ["Ti", "1b", 0.9179, 0.5, 0.6202], ["Ni", "1b", 0.8263, 0.5, 0.2517], ["Pd", "1a", 0.084, 0, 0.3697], ["Pd", "1a", 0.6078, 0, 0.735], ["Pd", "1b", 0.3119, 0.5, 0.8702], ["As", "1a", 0.1984, 0, 0.6791], ["As", "1a", 0.6914, 0, 0.4175], ["As", "1b", 0.233, 0.5, 0.1975], ["As", "1b", 0.71, 0.5, 0.9473]], "relaxed_in": "r²SCAN", "starting_structure": "a calculated one from the Open Quantum Materials Database"}, "ground_state": {"method": "r²SCAN", "program": "our DFT code", "energy_above_hull_meV_per_atom": 36, "magnetic_order": "none"}, "notes_on_the_results": {"notes": ["In 10²¹ V/m², Vzz comes out as −3.76 (asymmetry 0.48) at Pd1, −3.73 (asymmetry 0.55) at Pd2 and −1.1 (asymmetry 0.86) at Pd3. That isn't given as a value, since it's what is left of large parts that cancel, on which our codes have disagreed.", "By Löwdin's projections, As2's p orbital along the axis of Vzz holds 1.34 electrons, and the two across it 1.23 each on average; As3's p orbital along the axis of Vzz holds 1.21 electrons, and the two across it 1.31 each on average; As4's p orbital along the axis of Vzz holds 1.29 electrons, and the two across it 1.32 each on average. These counts move charge from anions to cations, so they compare only between sites with like neighbours, and to about 0.03 electron. In our tests an imbalance of under 0.2 electron followed the gradient poorly.", "At Hf, Ti1, Ti2 and Ni, a coarser mesh of k-points may change the gradient by up to a quarter, or by 0.04 × 10²¹ V/m² where it is small.", "Where the asymmetry is near 1, Vzz's sign and axis say little."]}, "run_times": {"this_property": ["Our DFT code, r²SCAN single point with electric field gradients, 2 runs (11 atoms): 36 s (1,008 k-points) and 50 s (480 k-points) on 16 vCPUs.", "Our DFT code, r²SCAN single point (11 atoms, 480 k-points): 25 s on 16 vCPUs (AMD EPYC).", "Together these used 30 vCPU-minutes."]}}